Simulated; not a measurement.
{"material": "LiRhIn2", "space_group": "Fm-3m (225)", "method": "Plane-wave PAW DFT in our DFT code, on a perfect, fully ordered crystal, which may really be disordered, or stable only at another pressure or temperature. The main method, r²SCAN, relaxed it at 0 K within its space group, and searched its primitive cell for a lower electronic or magnetic state. Its Fermi surface is in r²SCAN, PBEsol, LAK (the meta-GGA of Lebeda, Aschebrock and Kümmel), HSE06 and r²SCAN with spin–orbit coupling, all from that structure and any moments, with no further search. Spin–orbit coupling is left out unless it's named. The interpolated bands were cut into sheets at a row of energies, for a thermal mean at 295 K, and Chambers's formula was summed over the electrons' semiclassical orbits on them, without magnetic breakdown. Except in any section on phonons, the scattering isn't calculated. Every state is assumed to have either the same mean free path λ or the same relaxation time, whose size then cancels from the weak-field Hall coefficient.", "definitions": "The Hall tensor R is that of E = (R B) × J, and is negative for electrons. Its mean is a third of its trace. The Hall density is 1/|eR|, from that mean, and counts the carriers only for a single round pocket. ρλ is the resistivity times an equal path, and its mean is that of the mean conductivity. The Hall mobility is the size of the mean R over the mean resistivity, so in an anisotropic metal it mixes directions. It's left out where the anisotropy is extreme, or puts it above the mobility for every choice of axes. The ballistic conductance is per area of the named plane. x lies along a, y in the plane of a and b, and z at right angles to both.", "tests": "Our tests, as shares of a Hall tensor's largest component (or of 0.5e-10 m³/C, if that is more), for assumed scattering: in the main method, finer meshes and sheets moved about 4,000 metals' tensors at 0 K by a median 0.3%, about one in 100 by over 10%, and the worst by 56%. Our own sum over the triangles stands in for the orbits where the usual sheets failed, where ρλ differs over tenfold between directions, or where the tensors at 0 and 295 K lie very far apart. In PBEsol, VASP with BoltzTraP2 repeated 131 cells of up to 8 atoms within a median 2.5% for equal paths and 5% for equal times, though a tenth were over about 20% off, and the worst 73%. The finer settings moved the mean transverse magnetoresistance at 100 T nm by a median 0.3% of itself and up to 20%, where it's over 0.001%. HSE06's k-mesh is twice as coarse as the others', and neither it nor the phonons' meshes were tested.", "lab_check": "Our Hall coefficients missed their lab check, which was fixed beforehand for equal paths. In 15 nonmagnetic compounds at room temperature, two of them silicides and none an aluminide, the main method's differed from the measured ones by a median 59%, with one sign wrong, and 5 of 14 elements' signs were wrong too. For equal times the compounds' differed by 57%, with no sign wrong. With the phonons' own scattering they differed by 39%, with no sign wrong, in the 14 that gave a value. Most of the measurements are of films or were read off figures, and three doubtful ones were left out. Other studies of three of our worst misses, which we looked for only afterwards, differ from those used by up to tenfold and lie nearer to ours, so these figures may overstate our errors up to twofold.", "series": ["Crystals in Fm-3m with 2 In, 1 Li and 1 X in the primitive cell: Hall coefficients", "Crystals in Fm-3m with 1 Li, 1 Rh and 2 X in the primitive cell: Hall coefficients"], "doubts": ["Some of these results are doubtful; see the notes after them."], "with_the_phonons'_scattering": {"method": "The linearised Boltzmann equation was solved at 295 K, at each functional's own 0 K lattice and without spin–orbit coupling, with harmonic phonons and their couplings from density-functional perturbation theory. It leaves out thermal expansion, anharmonicity, defects and all other scattering. The mean free path is ρλ over the resistivity, averaged over three axes.", "by_method": {"r²SCAN": {"Hall_coefficient_1e-10_m3_C": 1.07, "resistivity_uohm_cm": 8.58, "mean_free_path_nm": 11.0, "Hall_mobility_cm2_V_s": 12.0, "cell_lengths_A": [6.465, 6.465, 6.465]}, "PBEsol": {"Hall_coefficient_1e-10_m3_C": 1.07, "resistivity_uohm_cm": 8.29, "mean_free_path_nm": 11.3, "Hall_mobility_cm2_V_s": 13.0, "cell_lengths_A": [6.425, 6.425, 6.425]}, "RPBE": {"Hall_coefficient_1e-10_m3_C": 1.09, "resistivity_uohm_cm": 10.5, "mean_free_path_nm": 9.36, "Hall_mobility_cm2_V_s": 10.0, "cell_lengths_A": [6.592, 6.592, 6.592]}}, "the_resistivity's_lab_check": "This method missed its lab check. At room temperature the main method differed from the measured phonon-limited resistivities of 10 compounds by a factor of 1.6 on average (7 too low). Studies of one compound can differ by 70%. It differed from 16 less certain values, most of which include defects' resistance, by a factor of 1.9 on average (15 too low)."}, "Hall_coefficient_at_295_K_for_assumed_scattering_1e-10_m3_C": {"r²SCAN": {"equal_mean_free_paths": 0.779, "equal_relaxation_times": 1.17}, "PBEsol": {"equal_mean_free_paths": 0.766, "equal_relaxation_times": 1.21}, "LAK": {"equal_mean_free_paths": 0.8, "equal_relaxation_times": 1.1}, "HSE06": {"equal_mean_free_paths": 0.794, "equal_relaxation_times": 1.09}, "r²SCAN with spin–orbit coupling": {"equal_mean_free_paths": 0.793, "equal_relaxation_times": 1.17}}, "its_mean_for_equal_paths": {"sign": "All 5 methods with a value have it positive, though they share that assumption.", "range_across_methods_1e-10_m3_C": 0.034, "as_percent_of_their_mean_size": 4.3}, "from_that_mean": {"r²SCAN": {"sign": "as of holes", "Hall_density_1e22_per_cm3": 8.01, "Hall_density_per_atom": 1.35, "Hall_mobility_for_each_nm_of_path_cm2_V_s": 0.822}, "PBEsol": {"sign": "as of holes", "Hall_density_1e22_per_cm3": 8.15, "Hall_density_per_atom": 1.38, "Hall_mobility_for_each_nm_of_path_cm2_V_s": 0.81}, "LAK": {"sign": "as of holes", "Hall_density_1e22_per_cm3": 7.8, "Hall_density_per_atom": 1.32, "Hall_mobility_for_each_nm_of_path_cm2_V_s": 0.841}, "HSE06": {"sign": "as of holes", "Hall_density_1e22_per_cm3": 7.86, "Hall_density_per_atom": 1.33, "Hall_mobility_for_each_nm_of_path_cm2_V_s": 0.841}, "r²SCAN with spin–orbit coupling": {"sign": "as of holes", "Hall_density_1e22_per_cm3": 7.87, "Hall_density_per_atom": 1.33, "Hall_mobility_for_each_nm_of_path_cm2_V_s": 0.828}}, "by_band_in_r²SCAN_for_equal_paths": {"about": "The bands near the Fermi level, upwards in energy, but for those with next to no part. Two that a screw axis sticks together on a face of the zone count as one.", "bands": [{"percent_of_the_conductivity": 16.0, "part_of_the_mean_Hall_coefficient_1e-10_m3_C": 0.523}, {"percent_of_the_conductivity": 41.4, "part_of_the_mean_Hall_coefficient_1e-10_m3_C": 0.485}, {"percent_of_the_conductivity": 42.6, "part_of_the_mean_Hall_coefficient_1e-10_m3_C": -0.23}]}, "magnetoresistance": {"about": "The rise of the resistivity in a field, in % and to no finer than 0.001, for equal paths. It depends only on the field times the path. A mean is over fields and currents along x, y and z. These values have no lab check.", "transverse_mean": {"r²SCAN": {"100 T nm": 0.49, "1000 T nm": 16.0}, "PBEsol": {"100 T nm": 0.56, "1000 T nm": 16.0}, "LAK": {"100 T nm": 0.44, "1000 T nm": 15.0}, "HSE06": {"100 T nm": 0.5, "1000 T nm": 16.0}, "r²SCAN with spin–orbit coupling": {"100 T nm": 0.4, "1000 T nm": 15.0}}, "longitudinal_mean": {"r²SCAN": {"100 T nm": 0.27, "1000 T nm": 10.0}, "PBEsol": {"100 T nm": 0.28, "1000 T nm": 10.0}, "LAK": {"100 T nm": 0.24, "1000 T nm": 9.7}, "HSE06": {"100 T nm": 0.24, "1000 T nm": 9.5}, "r²SCAN with spin–orbit coupling": {"100 T nm": 0.21, "1000 T nm": 9.8}}}, "Fermi_surface": {"r²SCAN": {"rho_lambda_1e-16_ohm_m2": 9.47, "mean_speed_1e5_m_s": 9.87, "ballistic_conductance_1e15_S_m2": {"(001)": 0.804, "(110)": 0.77, "(111)": 0.802}}, "PBEsol": {"rho_lambda_1e-16_ohm_m2": 9.45, "mean_speed_1e5_m_s": 9.29, "ballistic_conductance_1e15_S_m2": {"(001)": 0.808, "(110)": 0.771, "(111)": 0.803}}, "LAK": {"rho_lambda_1e-16_ohm_m2": 9.51, "mean_speed_1e5_m_s": 10.0, "ballistic_conductance_1e15_S_m2": {"(001)": 0.795, "(110)": 0.77, "(111)": 0.801}}, "HSE06": {"rho_lambda_1e-16_ohm_m2": 9.44, "mean_speed_1e5_m_s": 11.4, "ballistic_conductance_1e15_S_m2": {"(001)": 0.803, "(110)": 0.773, "(111)": 0.807}}, "r²SCAN with spin–orbit coupling": {"rho_lambda_1e-16_ohm_m2": 9.57, "mean_speed_1e5_m_s": 9.7, "ballistic_conductance_1e15_S_m2": {"(001)": 0.793, "(110)": 0.764, "(111)": 0.796}}}, "at_0_K": {"Hall_coefficient_1e-10_m3_C": {"r²SCAN": {"equal_mean_free_paths": 0.779, "equal_relaxation_times": 1.17}}, "largest_change_of_a_component_with_finer_meshes_and_sheets_in_r²SCAN": {"equal_mean_free_paths": {"1e-10_m3_C": 0.001, "percent_of_the_largest_component": 0.1}, "equal_relaxation_times": {"1e-10_m3_C": 0.0, "percent_of_the_largest_component": 0.0}}}, "second_code": {"method": "VASP 6.6.1's PBEsol bands on the same structure, interpolated by BoltzTraP2 and summed at 295 K by our own code. That interpolation converges slowly where bands cross, so its values on a coarser mesh are given too.", "Hall_coefficient_1e-10_m3_C_from_2255_distinct_k_points": {"equal_mean_free_paths": 0.766, "equal_relaxation_times": 1.26}, "Hall_coefficient_1e-10_m3_C_from_1012_distinct_k_points": {"equal_mean_free_paths": 0.767, "equal_relaxation_times": 1.26}, "largest_difference_from_dft's_PBEsol_as_percent_of_its_largest_component": {"equal_mean_free_paths": 0.1, "equal_relaxation_times": 4.3}}, "copper_calculated_likewise": {"Hall_coefficient_at_295_K_1e-10_m3_C": {"with_the_phonons'_scattering": {"r²SCAN": -0.399, "PBEsol": -0.389, "RPBE": -0.477}, "equal_mean_free_paths": {"r²SCAN": -0.357, "PBEsol": -0.358, "LAK": -0.35, "HSE06": -0.375}, "equal_relaxation_times": {"r²SCAN": -0.452, "PBEsol": -0.453, "LAK": -0.444, "HSE06": -0.472}}, "transverse_magnetoresistance_at_100_T_nm_percent": {"r²SCAN": 0.027, "PBEsol": 0.027, "LAK": 0.027, "HSE06": 0.028}}, "structure_in_r²SCAN": {"conventional_cell": {"lengths_A": [6.4648, 6.4648, 6.4648], "angles_deg": [90.0, 90.0, 90.0]}, "primitive_vectors_A": [[0.0, 3.2324, 3.2324], [3.2324, 0.0, 3.2324], [3.2324, 3.2324, 0.0]], "fractional_sites": [["Li", 0.0, 0.0, 0.0], ["Rh", 0.5, 0.5, 0.5], ["In", 0.25, 0.25, 0.25], ["In", 0.75, 0.75, 0.75]]}, "notes_on_the_results": {"doubts": ["In HSE06 the program warned of a possible lower state, with a gap or unpaired spins, though true metals can get that warning too. None was searched for."]}, "run_times": ["r²SCAN relaxation of the crystal, with a search for lower electronic states, in our DFT code (4 atoms): 35 s on 32 vCPUs (Intel Xeon).", "r²SCAN Fermi sheets at 295 K, with their orbits in a magnetic field, in our DFT code (4 atoms): 169 s on 16 vCPUs (Intel Xeon).", "r²SCAN Fermi sheets at 0 K, with their orbits in a magnetic field, in our DFT code, 2 runs (4 atoms): 9 to 25 s each on 16 vCPUs (AMD EPYC 9R45, Intel Xeon).", "PBEsol Fermi sheets at 295 K, with their orbits in a magnetic field, in our DFT code (4 atoms): 91 s on 16 vCPUs (Intel Xeon).", "LAK Fermi sheets at 295 K, with their orbits in a magnetic field, in our DFT code (4 atoms): 78 s on 16 vCPUs (Intel Xeon).", "HSE06 Fermi sheets at 295 K, with their orbits in a magnetic field, in our DFT code (4 atoms): 107 s on 16 vCPUs (Intel Xeon).", "r²SCAN with spin–orbit coupling Fermi sheets at 295 K, with their orbits in a magnetic field, in our DFT code (4 atoms): 89 s on 16 vCPUs (Intel Xeon).", "r²SCAN phonons and their Hall coefficient, in our DFT code (4 atoms): 292 s on 32 vCPUs (Intel Xeon).", "PBEsol relaxation of the crystal, with a search for lower electronic states, in our DFT code (4 atoms): 31 s on 32 vCPUs (Intel Xeon).", "PBEsol phonons and their Hall coefficient, in our DFT code (4 atoms): 302 s on 32 vCPUs (Intel Xeon).", "RPBE relaxation of the crystal, with a search for lower electronic states, in our DFT code (4 atoms): 32 s on 32 vCPUs (Intel Xeon).", "RPBE phonons and their Hall coefficient, in our DFT code (4 atoms): 236 s on 32 vCPUs (AMD EPYC)."]}